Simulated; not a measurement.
{"material": "amorphous Ti₅₃Ga₃₀Si₁₇ oxide", "nominal_atomic_percent": {"Ga": 10.53, "O": 64.91, "Si": 5.96, "Ti": 18.6}, "how_its_cells_were_made": "The learned potential PET-MAD-S 1.6 cooled 6 melts of about 98 atoms (starting temperature 3100 to 3600 K) at 68 to 78 K/ps, with its pressure corrected to DFT's, to 45% of their starting temperature, and then to 300 K in a few ps. VASP, in r²SCAN+rVV10 without spin, then relaxed each glass's atoms and volume at 0 K. Springs kept the hot anions from pairing. So fast a quench leaves more disorder than a real glass has, and the composition may really crystallise or unmix.", "cell": "Number 6 of 6. One cell's values scatter about the glass's.", "atoms_in_the_cell": {"Ga": 10, "O": 65, "Si": 6, "Ti": 19}, "structure": {"method": "A learned potential's quench, last relaxed in r²SCAN+rVV10 by our DFT code.", "cubic_cell_side_angstrom": 10.625, "positions_angstrom": {"Ga": [[7.65, 10.25, 10.28], [9.3, 4.76, 1.86], [0.2, 9.93, 9.19], [0.32, 8.91, 1.38], [6.79, 3.0, 0.65], [3.52, 9.8, 4.43], [5.83, 5.85, 9.48], [3.51, 6.31, 5.1], [1.98, 8.32, 6.94], [3.79, 0.19, 7.46]], "O": [[2.36, 6.61, 6.52], [0.32, 0.18, 1.5], [0.59, 9.35, 7.52], [4.43, 0.08, 5.75], [2.17, 3.73, 8.99], [10.25, 10.08, 3.89], [3.86, 3.86, 1.91], [9.12, 2.8, 5.7], [4.77, 0.82, 8.84], [8.01, 8.4, 10.41], [3.65, 9.18, 10.26], [4.34, 9.1, 2.1], [10.58, 1.86, 7.83], [9.45, 0.32, 9.95], [5.8, 2.23, 1.95], [6.8, 3.62, 7.74], [5.53, 7.61, 9.22], [9.17, 7.5, 8.01], [5.78, 5.51, 2.92], [0.24, 2.73, 10.42], [9.2, 10.62, 6.5], [6.0, 10.27, 0.65], [2.81, 5.76, 3.48], [8.58, 3.25, 1.02], [6.98, 2.02, 9.79], [1.92, 9.38, 5.44], [1.73, 5.07, 0.73], [9.59, 7.96, 2.21], [4.16, 6.43, 1.13], [9.7, 5.65, 0.26], [2.99, 6.88, 9.08], [7.8, 7.03, 4.37], [3.29, 4.34, 6.37], [5.25, 5.85, 5.56], [0.07, 8.4, 10.23], [5.91, 4.7, 0.39], [7.65, 5.67, 9.11], [3.58, 8.97, 7.74], [3.69, 0.86, 1.0], [1.89, 2.56, 2.59], [6.27, 3.59, 5.07], [1.79, 8.11, 2.02], [2.48, 1.5, 7.31], [3.74, 2.45, 4.47], [0.94, 3.67, 6.18], [5.04, 0.58, 3.49], [4.84, 2.39, 6.77], [7.41, 9.52, 3.28], [2.57, 0.22, 3.23], [0.18, 4.75, 2.85], [9.84, 8.18, 5.4], [7.82, 5.59, 6.43], [0.84, 5.76, 8.67], [6.79, 0.96, 6.41], [9.87, 2.07, 2.88], [3.85, 7.97, 4.26], [7.26, 8.84, 6.39], [8.1, 0.68, 1.3], [7.26, 10.5, 8.47], [4.66, 5.04, 8.3], [7.29, 1.48, 3.94], [1.65, 0.37, 9.6], [8.19, 4.47, 3.39], [9.47, 4.13, 7.92], [0.98, 1.24, 5.11]], "Si": [[10.2, 3.1, 6.85], [4.01, 8.12, 9.12], [4.38, 10.04, 0.77], [7.97, 4.73, 7.81], [4.88, 5.09, 1.64], [7.69, 10.31, 6.9]], "Ti": [[3.87, 1.93, 2.46], [6.8, 5.47, 4.41], [1.89, 4.48, 2.44], [8.91, 8.57, 3.7], [6.21, 1.66, 8.23], [8.6, 2.73, 3.99], [2.61, 5.37, 8.07], [3.38, 7.56, 2.42], [0.17, 10.19, 5.66], [5.57, 1.68, 5.04], [9.71, 1.53, 0.83], [0.6, 4.66, 10.05], [9.15, 7.24, 9.81], [5.21, 4.21, 6.64], [8.45, 7.46, 6.33], [0.94, 0.99, 3.21], [2.49, 2.64, 5.88], [1.38, 1.98, 8.97], [6.67, 0.32, 2.49]]}}, "density": {"method": "The volume that VASP's r²SCAN+rVV10 gave after the learned potential's quench.", "known_error": "It was 4% from the measured density (root mean square) in 45 oxide glasses and dense films.", "g_per_cm3": 3.9}, "thermal_conductivity": {"method": "Calculated by the harmonic theory of Allen and Feldman, in r²SCAN+rVV10 without spin, by our plane-wave PAW DFT code. That relaxed the cell's atoms again at its volume, to 0.003 eV/Å, and found its force constants by perturbation theory, at 500 eV and Γ. They were interpolated to 4×4×4 wavevectors, with the long-ranged forces of the Born charges. A mode's diffusivity sums its couplings to the others by the heat flux, and we gave that sum's delta function a Gaussian's standard deviation of 1.3 meV, which is four spacings of the lower half of the modes. The modes have Bose–Einstein statistics, and the structure is frozen at every temperature. Anharmonicity, the long free paths of sound waves, any electrons' heat and a film's interfaces are left out.", "known_error": "It usually reads low, and it failed its check on films. For about 55 bulk oxide glasses at room temperature, it gave a median 0.8 of the measured value, and 0.65 to 1.1 for eight in ten. About a quarter of those were measured as diffusivities, which we multiplied by our own heat capacities. For 19 oxide and nitride films the median was 0.8 too, but that range was 0.5 to 1.6, and it predicted the changes between one laboratory's films no better than assuming none. In–Zn and In–Ga–Zn oxides read 0.45 to 0.75, and no oxide of Hf or Zr could be checked. Other temperatures are nearly unchecked, and the cold values can be much lower still, as Si₃N₄'s was at 100 K.", "at_300_k_w_per_m_k": 0.972, "along_x_y_and_z_at_300_k_w_per_m_k": [0.967, 0.951, 0.996], "by_temperature_w_per_m_k": {"100 K": 0.473, "150 K": 0.666, "200 K": 0.803, "250 K": 0.901, "300 K": 0.972, "400 K": 1.06, "500 K": 1.12, "600 K": 1.15}}, "dielectric_response": {"method": "Perturbation theory in r²SCAN+rVV10 by our DFT code, on a shifted 2×2×2 mesh, with the ions' part from the harmonic modes at Γ. One soft mode can dominate that part in a cell.", "known_error": "These weren't themselves checked against measurements. In 356 oxide cells both constants were a median 2% above those of a method in VASP, whose static constant erred by about 25% against measured oxides. That one was 1.6 to 1.8 times too high for five of nine films with much La or Zr, and only 0.4 to 0.6 of the four highest measured constants, those of Nb₂O₅, SrTa₂O₆, LaLuO₃ and a bismuth borate.", "electronic_dielectric_constant": 4.21, "static_dielectric_constant": 19.5, "mean_born_charges_e": {"Ga": 3.22, "O": -2.24, "Si": 3.81, "Ti": 4.76}}, "run_times": ["r²SCAN+rVV10 relaxation, perturbation theory with a field and Allen–Feldman sums in our DFT code (100 atoms): 584 s on 16 vCPUs (AMD EPYC)."]}